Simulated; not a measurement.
{"material": "amorphous Al₆₇La₃₃ oxide", "nominal_atomic_percent": {"Al": 26.8, "La": 13.2, "O": 60.0}, "how_its_cells_were_made": "The learned potential PET-MAD-S 1.6 cooled 6 melts of about 100 atoms (starting temperature 3400 to 3700 K) at 74 to 81 K/ps, with its pressure corrected to DFT's, to 45% of their starting temperature, and then to 300 K in a few ps. VASP, in r²SCAN+rVV10 without spin, then relaxed each glass's atoms and volume at 0 K. Springs kept the hot anions from pairing. So fast a quench leaves more disorder than a real glass has, and the composition may really crystallise or unmix.", "cell": "Number 6 of 6. One cell's values scatter about the glass's.", "atoms_in_the_cell": {"Al": 27, "La": 13, "O": 60}, "structure": {"method": "A learned potential's quench, last relaxed in r²SCAN+rVV10 by our DFT code.", "cubic_cell_side_angstrom": 10.978, "positions_angstrom": {"Al": [[7.01, 6.87, 6.44], [2.48, 5.12, 3.5], [2.13, 1.74, 7.77], [10.3, 9.71, 4.81], [10.34, 5.85, 2.41], [4.46, 6.18, 1.5], [9.89, 6.79, 5.12], [10.26, 1.08, 3.64], [5.97, 2.02, 4.54], [10.56, 7.87, 10.25], [2.16, 1.16, 10.82], [3.76, 10.18, 1.03], [8.78, 5.15, 10.49], [3.08, 10.57, 6.93], [4.51, 7.94, 7.66], [3.08, 7.58, 10.91], [5.36, 5.64, 9.26], [6.91, 4.21, 6.43], [8.97, 8.71, 7.39], [5.25, 1.9, 1.42], [7.33, 2.14, 10.32], [7.16, 10.29, 3.87], [4.55, 2.74, 9.51], [8.09, 0.78, 1.32], [3.14, 3.73, 0.92], [7.36, 7.29, 9.61], [9.37, 3.42, 8.51]], "La": [[1.57, 5.17, 9.03], [8.36, 1.02, 6.46], [0.15, 3.74, 5.33], [4.34, 8.33, 4.13], [0.01, 3.01, 1.13], [3.84, 4.72, 6.3], [5.96, 10.22, 9.53], [1.17, 8.08, 6.77], [7.39, 4.57, 3.06], [7.8, 8.13, 1.73], [2.6, 1.23, 3.83], [10.36, 10.86, 9.27], [0.92, 9.01, 1.99]], "O": [[10.14, 1.7, 5.29], [5.52, 7.43, 8.99], [6.09, 5.36, 7.51], [4.87, 0.46, 0.54], [1.63, 0.02, 7.94], [4.69, 3.19, 0.27], [9.3, 4.87, 1.28], [10.23, 4.78, 9.28], [0.56, 2.32, 3.3], [8.16, 0.61, 10.54], [7.07, 5.5, 5.22], [4.13, 8.96, 10.81], [0.41, 10.65, 3.73], [7.15, 8.69, 10.66], [3.08, 1.78, 9.36], [6.27, 0.34, 4.96], [10.96, 8.1, 4.53], [0.04, 6.02, 6.26], [2.12, 10.53, 0.48], [10.13, 7.49, 2.0], [8.58, 7.76, 5.77], [3.17, 7.43, 1.76], [8.42, 3.41, 10.03], [3.47, 10.16, 2.77], [7.88, 7.39, 7.96], [6.97, 5.6, 10.16], [1.78, 4.28, 0.03], [2.48, 3.73, 4.61], [0.53, 1.59, 10.43], [2.56, 2.11, 1.34], [9.53, 1.31, 2.06], [9.07, 6.92, 10.46], [4.27, 9.69, 7.87], [10.45, 9.37, 0.19], [5.44, 7.67, 6.2], [2.73, 9.44, 5.64], [3.07, 6.86, 7.71], [0.9, 5.14, 2.75], [1.35, 7.37, 10.44], [8.87, 10.57, 4.27], [10.43, 8.33, 8.54], [4.9, 2.1, 3.13], [5.61, 3.11, 5.9], [8.05, 10.15, 7.97], [4.18, 4.29, 8.79], [7.25, 10.51, 2.12], [1.6, 3.39, 7.39], [9.49, 5.54, 3.93], [9.86, 1.81, 8.14], [6.98, 2.24, 1.14], [10.23, 9.81, 6.54], [6.59, 8.66, 3.73], [7.55, 2.69, 4.2], [8.42, 3.62, 7.04], [4.11, 6.08, 10.72], [6.04, 1.9, 9.18], [3.18, 1.27, 6.36], [3.67, 4.76, 2.23], [3.16, 6.3, 4.59], [6.05, 6.36, 2.12]]}}, "density": {"method": "The volume that VASP's r²SCAN+rVV10 gave after the learned potential's quench.", "known_error": "It was 4% from the measured density (root mean square) in 45 oxide glasses and dense films.", "g_per_cm3": 4.39}, "thermal_conductivity": {"method": "Calculated by the harmonic theory of Allen and Feldman, in r²SCAN+rVV10 without spin, by our plane-wave PAW DFT code. That relaxed the cell's atoms again at its volume, to 0.003 eV/Å, and found its force constants by perturbation theory, at 500 eV and Γ. They were interpolated to 4×4×4 wavevectors, with the long-ranged forces of the Born charges. A mode's diffusivity sums its couplings to the others by the heat flux, and we gave that sum's delta function a Gaussian's standard deviation of 1.2 meV, which is four spacings of the lower half of the modes. The modes have Bose–Einstein statistics, and the structure is frozen at every temperature. Anharmonicity, the long free paths of sound waves, any electrons' heat and a film's interfaces are left out.", "known_error": "It usually reads low, and it failed its check on films. For about 55 bulk oxide glasses at room temperature, it gave a median 0.8 of the measured value, and 0.65 to 1.1 for eight in ten. About a quarter of those were measured as diffusivities, which we multiplied by our own heat capacities. For 19 oxide and nitride films the median was 0.8 too, but that range was 0.5 to 1.6, and it predicted the changes between one laboratory's films no better than assuming none. In–Zn and In–Ga–Zn oxides read 0.45 to 0.75, and no oxide of Hf or Zr could be checked. Other temperatures are nearly unchecked, and the cold values can be much lower still, as Si₃N₄'s was at 100 K.", "at_300_k_w_per_m_k": 0.843, "along_x_y_and_z_at_300_k_w_per_m_k": [0.813, 0.865, 0.849], "by_temperature_w_per_m_k": {"100 K": 0.398, "150 K": 0.565, "200 K": 0.688, "250 K": 0.777, "300 K": 0.843, "400 K": 0.926, "500 K": 0.974, "600 K": 1.0}}, "dielectric_response": {"method": "Perturbation theory in r²SCAN+rVV10 by our DFT code, on a shifted 2×2×2 mesh, with the ions' part from the harmonic modes at Γ. One soft mode can dominate that part in a cell.", "known_error": "These weren't themselves checked against measurements. In 356 oxide cells both constants were a median 2% above those of a method in VASP, whose static constant erred by about 25% against measured oxides. That one was 1.6 to 1.8 times too high for five of nine films with much La or Zr, and only 0.4 to 0.6 of the four highest measured constants, those of Nb₂O₅, SrTa₂O₆, LaLuO₃ and a bismuth borate.", "electronic_dielectric_constant": 3.3, "static_dielectric_constant": 13.7, "mean_born_charges_e": {"Al": 2.66, "La": 4.01, "O": -2.06}}, "run_times": ["r²SCAN+rVV10 relaxation, perturbation theory with a field and Allen–Feldman sums in our DFT code (100 atoms): 434 s on 16 vCPUs (AMD EPYC)."]}